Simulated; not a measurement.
{"formula": "Au4In2Ga", "space_group": "Cmcm", "property": "optical response and colour of a metal", "method": {"name": "r²SCAN", "program": "dft", "known_error": "In our tests on 21 metals, its reflectance near 633 nm missed the measured one by 4 percentage points in the median, but by 19 to 28 in copper, TiN and AuAl₂, and in an earlier test by 38 in VN."}, "notes": ["The spectrum is that of independent particles, without local fields or spin–orbit coupling. The free electrons' damping isn't calculated, but taken as 0.1 eV. The transitions between bands are smeared by 0.1 eV, and their lifetimes, which would smooth peaks and dips, are left out.", "A reflectance is a flat surface's at normal incidence, and the colour is that of its mirror reflection in daylight. They and ε are means over polarisations. The film is free-standing and has that mean ε, and the sunlight is AM1.5G. The sphere is far smaller than the wavelength, and a value for a range is a mean over photon energy.", "r²SCAN puts the filled d bands of Au too high, so any transitions from them begin too low, in a true metal by some tenths of an eV.", "The lowest plasmon is taken as the first energy at which ε₁ rises through zero with an ε₂ under 2, or under 5 if that zero is sharp. The strongest peak of energy loss can lie far higher. Over 8 eV ε₁ often grazes zero, so the plasmon can be many eV wide, and another zero could have counted. Its energy hasn't been tested against measurement."], "values": {"unscreened_plasma_energy_of_free_electrons_eV": 5.23, "least_unscreened_plasma_energy_over_polarisations_eV": 4.59, "polarisation_of_plasmon_and_onset": "along c", "lowest_plasmon_eV": 8.39, "interband_onset_eV": null, "reflectance_percent": {"450 nm": 72, "550 nm": 75, "633 nm": 76, "650 nm": 76}, "permittivity_at_633_nm": {"ε1": -19, "ε2": 18}, "interband_ε2": {"0.5 eV": 121, "0.75 eV": 74, "1 eV": 55, "1.25 eV": 36, "1.5 eV": 28, "2 eV": 17, "3 eV": 6.2, "5 eV": 3.7}, "plasmonic_quality_−ε1/ε2_at_633_nm": 1.1, "colour_CIELAB": {"L*": 90, "a*": 0, "b*": 2, "C*": 2}, "sunlight_absorbed_by_an_opaque_piece_percent": 23, "daylight_through_a_10_nm_film_percent": 24, "width_of_hyperbolic_range_eV": 0.0, "absorption_of_a_small_sphere_in_water_um2_per_um3": {"400 to 700 nm": 15, "700 to 1350 nm": 2.7}, "mean_interband_ε2_from_800_to_2500_nm": 57}, "structure": {"cell": {"a": 16.993, "b": 6.748, "c": 5.42}, "sites": [["Au", "8e", 0.0836, 0, 0], ["Au", "8g", 0.1482, 0.3595, 0.25], ["In", "8g", 0.1934, 0.751, 0.25], ["Ga", "4c", 0, 0.2844, 0.25]], "relaxed_in": "r²SCAN", "starting_structure": "a calculated one from the Alexandria database"}, "ground_state": {"method": "r²SCAN", "program": "dft", "energy_above_hull_meV_per_atom": 100, "magnetic_order": "none"}, "notes_on_the_results": {"notes": ["The free electrons' plasma energy is 5.23 eV (5.4 along a, 4.6 along b and 5.6 along c). The plasmon is given for light polarised along c, where the crystal conducts best. With the transitions between bands, the lowest plasmon lies at 8.39 eV, where that polarisation's ε₁ rises through zero and ε₂, with the free electrons' part, is 1.9.", "For light polarised along c, the ε₂ of the transitions between bands is already over 1 at 0.3 eV, the lowest energy that is looked at, so no onset is given. A clear window, in which it stays under 1 just above the plasmon, is looked for only where the plasmon lies under 5 eV.", "At 633 nm, depending on the polarisation, it reflects 79% along a, 71% along b and 79% along c, a contrast of 8 points.", "The absorption of a small sphere of it in water has no strong, clear peak between 0.5 and 5 eV, but rises to 128 μm² per μm³ by 5 eV. The sphere's plasmon needs ε₁ near −3.5 and a small ε₂.", "The remaining notes are on the crystal's structure and ground state.", "The crystal's relaxation began in space group P2_1/m with 14 atoms in the primitive cell, and ended within 0.03 Å of the higher symmetry of space group Cmcm."]}, "run_times": {"this_property": ["r²SCAN single point with independent-particle optics (14 atoms, 210 k-points, 105-point k-mesh for the optics, 205 bands, k·p interpolation between the k-points): 90 s on 16 vCPUs (Intel Xeon)."]}}